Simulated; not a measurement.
{"formula": "ZnCl2", "space_group": "I-42d", "property": "spin–orbit splittings at the band edges", "method": {"name": "r²SCAN with spin–orbit coupling", "program": "dft", "known_error": "In our tests on 11 semiconductors with no atom heavier than tellurium, r²SCAN's split-off energies were typically 5% under the measured ones (in Carrier and Wei, arXiv:cond-mat/0403409), while its gaps are usually too narrow, and its spin splittings have had only one test against measurement (Sakano et al., arXiv:1205.3005)."}, "notes": ["The bands, and so the gap, were made self-consistent with spin–orbit coupling, with no atom moved.", "The remaining notes are on the crystal's structure and ground state.", "The gap of a halide in r²SCAN+rVV10 is typically 25 to 35% too narrow, by our tests."], "values": {"r²SCAN_gap_without_the_coupling_eV": 4.66, "r²SCAN_gap_with_the_coupling_eV": 4.64, "valence_top_at": "Γ", "conduction_bottom_at": "Γ", "valence_split_off_energy_eV": 0.094, "valence_spin_splitting_meV": 0, "valence_spin_splitting_coefficient_α_eV_Å": 0.05, "conduction_spin_splitting_meV": 0, "conduction_spin_splitting_coefficient_α_eV_Å": "under 0.05"}, "structure": {"cell": {"a": 5.287, "c": 10.303}, "sites": [["Zn", "4a", 0, 0, 0], ["Cl", "8d", 0.2503, 0.25, 0.125]], "relaxed_in": "r²SCAN+rVV10", "starting_structure": "a calculated one from the Materials Project"}, "ground_state": {"method": "r²SCAN+rVV10", "program": "dft", "energy_above_hull_meV_per_atom": 0, "magnetic_order": "none"}, "notes_on_the_results": {"notes": ["Without the coupling, the valence edge at Γ has three levels within 36 meV. With it, the second pair of levels there lies 27 meV lower than the first, and the third 112 meV lower. That fits one threefold level which the crystal field has split, with a split-off energy of 94 meV, though the levels' orbitals weren't examined.", "Without the coupling, the conduction edge isn't a threefold level that lies clear of the other bands, so it gets no split-off energy.", "Spins at the valence edge: the band's two branches lie within 1 meV of each other. Near Γ they part by 2αk, with a linear coefficient α of 0.05 eV Å across [0 0 1] and next to nothing along it. The spins turn the opposite way to k as k goes round the point, in Dresselhaus's pattern. Their component along any one axis makes up at most 50% of their squared length, with each direction of k weighted by its splitting squared. By the same measure, Rashba's pattern makes up 0%.", "Spins at the conduction edge: the band's two branches lie within 1 meV of each other. Near Γ they have no splitting that is linear in k, or one with a coefficient under 0.05 eV Å."]}, "run_times": {"this_property": ["r²SCAN single point, 2 runs (6 atoms): 5 s (75 k-points) and 5 s (245 k-points) on 4 vCPUs (AMD EPYC).", "r²SCAN single point with band energies, 2 runs (6 atoms, 75 k-points): 5 s (bands at 55 k-points) and 5 s (bands at 3 k-points) on 4 vCPUs (AMD EPYC).", "r²SCAN+SOC single point with band energies (6 atoms, 75 k-points, with a search for the band edges over many further k-points): 13 s on 16 vCPUs (AMD EPYC).", "Together these used 4.8 vCPU-minutes."]}}